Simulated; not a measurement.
{"formula": "Sr2Pt3Zn4Sn", "space_group": "P-4m2", "property": "Mössbauer parameters", "of": {"nucleus": "119Sn"}, "method": {"name": "r²SCAN", "program": "dft", "known_error": "In our tests its isomer shifts missed 27 measured ones by 0.12 mm/s on average, and its splittings were typically a quarter off, and too large for tin(II)."}, "notes": ["The parameters are for atoms at rest. Velocities are for the γ ray of 23.87 keV. The splitting has the sign of eQVzz, for the excited level's tabulated quadrupole moment Q of −132 mb (Stone, IAEA, INDC(NDS)-0833, 2021).", "The isomer shift is against CaSnO₃ or SnO₂, from the density at the nucleus by a straight line that is fitted to the measured shifts of 27 sites. How well it ranks similar crystals hasn't been tested.", "Spin–orbit coupling is left out, which can move the gradients at and beside Pt and Sn. In our tests it moved some heavy elements' by next to nothing, and Bi's in Bi₂Se₃ by over half."], "values": {"sites": {"Sn": {"isomer_shift_mm_per_s": 1.82, "quadrupole_splitting_mm_per_s": 0.94, "Vzz_1e21_V_per_m2": -11.3, "asymmetry": 0, "Vzz_axis": "along c"}}}, "structure": {"cell": {"a": 4.252, "c": 11.214}, "sites": [["Sr", "2g", 0, 0.5, 0.2602], ["Pt", "1a", 0, 0, 0], ["Pt", "2g", 0, 0.5, 0.6279], ["Zn", "1c", 0.5, 0.5, 0.5], ["Zn", "1d", 0, 0, 0.5], ["Zn", "2g", 0, 0.5, 0.8532], ["Sn", "1b", 0.5, 0.5, 0]], "relaxed_in": "r²SCAN", "starting_structure": "a calculated one from the Alexandria database"}, "ground_state": {"method": "r²SCAN", "program": "dft", "energy_above_hull_meV_per_atom": 59, "magnetic_order": "none"}, "notes_on_the_results": {"notes": ["At Sn, a coarser mesh of k-points changes the quadrupole splitting by 0.11 mm/s.", "By Löwdin's projections, Sn's valence shell holds 1.53 s and 3.31 p electrons, of which the p orbital along the axis of Vzz holds 1.21 electrons, and the two across it 1.05 each on average. These counts move charge from anions to cations, so they compare only between sites with like neighbours, and to about 0.03 electron. In our tests an imbalance of under 0.2 electron followed the gradient poorly. In a few test crystals an s electron was worth about +3.6 mm/s of shift, and a p electron −0.4."]}, "run_times": {"this_property": ["r²SCAN single point with electric field gradients, 2 runs (10 atoms): 18 s (968 k-points) and 30 s (1,960 k-points) on 16 vCPUs (AMD EPYC).", "r²SCAN single point (10 atoms, 432 k-points): 46 s on 4 vCPUs (AMD EPYC).", "Together these used 16 vCPU-minutes."]}}